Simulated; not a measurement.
{"formula": "In2Te5", "space_group": "Cc", "property": "spontaneous polarisation and its reversal", "method": {"name": "r²SCAN+rVV10, with a search for a non-polar structure from which the Berry phase could be followed, at 0 K", "program": "The DFT code, with our own scripts for that search", "known_error": "The error of these figures isn't known, since our tests against measurement counted no such run."}, "notes": ["Of six far references that were found, DFT was given only the two that a learned potential, PET-OMat, chose after relaxing each itself. No value here is the potential's.", "The search can miss a real ferroelectric, as in our tests it did NaNO₂, which reverses by turning its groups.", "Spin–orbit coupling, which the path leaves out, may narrow the gap along it, and if it closes the gap the polarisation doesn't hold.", "The remaining notes are on the crystal's structure and ground state.", "Without spin–orbit coupling, a narrow gap in r²SCAN+rVV10 of a compound of Sb, Te, Hg or Tl can be too wide as well as too narrow."], "caution": "Some of these results are doubtful; see the notes after them.", "values": {"spontaneous_polarisation_μC_per_cm2": null, "switching_barrier_upper_bound_meV_per_atom": null, "polar_well_depth_upper_bound_meV_per_atom": null, "ideal_switching_field_upper_bound_MV_per_cm": null}, "structure": {"cell": {"a": 4.333, "b": 16.617, "c": 13.64, "beta": 91.17}, "sites": [["In", "4a", 0, 0.0026, 0], ["In", "4a", 0.0111, 0.3845, 0.1692], ["Te", "4a", 0.0116, 0.0102, 0.7115], ["Te", "4a", 0.024, 0.3065, 0.5897], ["Te", "4a", 0.4674, 0.3408, 0.4366], ["Te", "4a", 0.4879, 0.2701, 0.7404], ["Te", "4a", 0.4957, 0.1026, 0.458]], "relaxed_in": "r²SCAN+rVV10", "starting_structure": "a calculated one from the Materials Project"}, "ground_state": {"method": "r²SCAN+rVV10", "program": "dft", "energy_above_hull_meV_per_atom": 0, "magnetic_order": "none"}, "notes_on_the_results": {"notes": ["This run failed a check, so its figures are only in these notes, as calculated, and aren't given as values. The non-polar structure that was found is so distant that, without a firm path to it, it says little of the polar well.", "No firm polarisation or barrier is given. The reference is a non-polar structure halfway to the reversed crystal, but on the way to it the gap closes, or falls under 0.15 eV, in r²SCAN+rVV10 (whose gaps are usually too narrow). Followed across the little gap that is left, its path gives a polarisation of 44.1 μC/cm² along [−0.37 0 −1] and a barrier of at most 251 meV per atom, which are too unsure to be given as values. Each atom is taken straight to a nearby place of its kind in the reversed copy, so routes on which a group turns far, and most on which layers slide, aren't tried.", "Relaxed with its symmetry held, the reference has space group P-1, and came out 101 meV per atom above the crystal.", "With its own axes and origin, it has a = 4.295 Å, b = 7.614 Å, c = 15.365 Å, alpha = 79.32°, beta = 83.42° and gamma = 89.48°, with In at 1a (0, 0, 0), In at 1c (0, 0.5, 0), In at 2i (0.2766, 0.3619, 0.4424), Te at 2i (0.02, 0.7005, 0.1309), Te at 2i (0.0326, 0.8634, 0.7533), Te at 2i (0.1972, 0.4077, 0.6248), Te at 2i (0.3327, 0.035, 0.3882) and Te at 2i (0.4523, 0.2132, 0.0964).", "Another reference, in space group C2/c, lies 211 meV per atom above the crystal. It gives no polarisation, since it has no gap, or one under 0.15 eV, in r²SCAN+rVV10 (whose gaps are usually too narrow).", "The search found only far references, which take a large shear, or a shift of over 1.2 Å for some atom or 0.56 Å as a root mean square. A real crystal may well not switch by so long a route."]}, "run_times": {"this_property": ["The learned potential PET-OMat, screening of polarisation-switching paths (14 atoms, 6 paths): 36 s on 4 vCPUs (AMD EPYC).", "r²SCAN+rVV10 relaxation, 5 runs (14 atoms): from 14 s (80 k-points, 2 steps) to 29 s (24 k-points, 16 steps) on 16 vCPUs (AMD EPYC), summing to 1.8 min.", "r²SCAN+rVV10 single point (14 atoms, 216 k-points): 17 s on 16 vCPUs (AMD EPYC).", "r²SCAN+rVV10 single point with band energies, 3 runs (14 atoms, 48 k-points): from 15 s (bands at 45 k-points) to 21 s (bands at 154 k-points) on 16 vCPUs (AMD EPYC), summing to 54 s.", "r²SCAN+rVV10 single point with Berry-phase polarisation, 20 runs (14 atoms, 72 k-points): 73 s to 4.3 min each on 16 vCPUs (AMD EPYC), summing to 44 min.", "Together these used 13 vCPU-hours."]}}